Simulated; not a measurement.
{"fragment": "CNH", "formula": "CHN", "face": "θ-CuAl₂(001)", "about": "Part of a network of reactions for the thermal atomic layer deposition of CuAl2 on itself. The slab was cut from the crystal at rev-vdW-DF2's lattice (a = 6.044, c = 4.870 Å), and is 7.1 Å thick, with its lowest 55% of atoms held and Al outermost. In rev-vdW-DF2 it had the lowest surface energy of 29 endings of 9 low-index faces that aren't polar, each in its smallest cell, at chemical potentials midway between those of the film's equilibria with its two neighbouring solids. In rev-vdW-DF2's tests of this slab with Cl, CO and an adatom, a finer k-mesh than the energies' moved an energy of adsorption by up to 0.07 eV (5.8%), a wider cell (where the site was the same) by 0.02 eV (1.8%), and more held layers by 0.10 eV (8.0%), where the percentages are of those energies' mean size. The film is taken to be this form of the crystal, though it may grow in another, or be amorphous.", "method": "Plane-wave PAW DFT. rev-vdW-DF2 made the structures and vibrations, from starts that learned potentials proposed, and r²SCAN+rVV10, optB88-vdW and RPBE are single points on those structures. optB88-vdW is close kin to rev-vdW-DF2, so their agreement shows little, and RPBE has no dispersion, so it binds large fragments too weakly. A star marks what is adsorbed. Each fragment is alone in its cell on a clean face, where a film that grows is crowded and rough. Energies are electronic, with no zero-point energy unless they say so. The slab is Al64Cu24, with its lowest 48 atoms held, in a cell of 1.46 nm² by 22.5 Å, with a dipole correction. Its k-mesh is 3×3 for structures and 3×3 for energies, which are extrapolated from a Gaussian smearing of 0.2 eV. Each energy had a search for lower electronic states. rev-vdW-DF2's also tested for a magnet, and the other methods have spin only where it found one. Free molecules and solids were relaxed in rev-vdW-DF2 too, in cells and meshes of their own, and each method has one cutoff for them and the slab. Atoms count as bonded within 1.22 times the sum of their covalent radii plus 0.1 Å, and hollows of different stacking aren't told apart. Wavenumbers are with the slab held still, so by the reduced mass the stretch of a bond to one of its atoms is too low, by up to about half where that atom is much the lighter.", "search": "The learned potential PET-MAD relaxed 40 starts, which were made by docking it at random sites. It then tried 16 changes to the lowest. Another learned potential relaxed 96 more starts. DFT relaxed 5 of the proposed structures.", "known_errors": ["Against 9 binding energies of H, O and small molecules on Ru, Rh and Ir, derived from measurements, the mean absolute error was 0.33 eV (29% of the mean size) in rev-vdW-DF2, 0.49 (43%) in r²SCAN+rVV10, 0.33 (29%) in optB88-vdW and 0.29 (25%) in RPBE. In rev-vdW-DF2, all of them were too strong. RPBE's error is mostly that of NH₃ and two alkanes, which it binds too weakly or not at all. In rev-vdW-DF2, 7 differences between them of over 0.2 eV (0.61 on average) were 25% off, and 100% had the right sign. So rev-vdW-DF2 missed our pass mark (0.2 eV and 25%, with differences under 50% off and 85% right in sign). Trends between faces are barely tested. No measured case had a halogen, a precursor or a large ligand, or was on Mo or a compound.", "A random 75 early fragments were searched again, about three times as hard and from another seed. In rev-vdW-DF2 that found a state over 0.1 eV lower (3% of a mean formation energy) in 6 of them, by at most 0.8 eV. The larger ones among them had had about 50 to 65 starts on PET-MAD, where later ones have 112."], "formation_energy_eV": {"reaction": "CH4(g) + NH3(g) → CNH* + 3 H2(g)", "rev-vdW-DF2": 1.88, "r²SCAN+rVV10": 2.21, "optB88-vdW": 1.75, "RPBE": 2.51, "range": "0.76 eV, 36% of their mean size (0.46 eV without RPBE)", "signs": "agree"}, "in_rev-vdW-DF2": {"bonded": "C to 3 Al and 1 Cu; N to 2 Al", "bonds_to_the_slab_Å": {"C1–Al(s)": [2.0, 2.02, 2.53], "C1–Cu(s)": [2.02], "N2–Al(s)": [1.99, 2.01]}, "own_bonds_Å": {"C1–N2": 1.49, "N2–H3": 1.03}, "bader_charge_e": -2.45, "bader_charges_e": {"C1": -1.27, "N2": -1.53, "H3": 0.35}, "work_function_eV": {"clean": 4.06, "with_it": 3.88}, "d_band_centre_of_the_bonded_atoms_when_clean_eV": -3.8, "largest_move_of_a_slab_atom_Å": 0.43, "wavenumbers_cm-1": "321 356 403 456 517 781 906 1144 3310", "poses_and_their_eV_above_it_on_the_structures_mesh": [["C to 3 Al and 1 Cu; N to 2 Al", 0.0], ["C to 2 Al; N to 1 Al", 0.24], ["C to 3 Al; N to 2 Al", 0.29], ["C to 4 Al and 2 Cu; N to 2 Al", 0.46]], "structure_Å": "C1 0.00 0.00 0.83; N2 1.35 0.28 1.40; H3 1.39 0.26 2.43; Cu(s) 0.41 0.10 -1.14; Al(s) 1.52 1.95 0.30; Al(s) -1.53 1.18 0.32; Al(s) -0.65 -1.83 0.29; Al(s) 2.51 -0.78 0.18"}, "run_times": ["a search for a fragment's poses with the learned potential PET-MAD (91 atoms): 180 s on 16 vCPUs (AMD EPYC).", "relaxations with a learned potential, and not DFT (91 atoms): 12 s on one shared H100.", "rev-vdW-DF2 relaxation of a slab, 6 runs (88 to 91 atoms): 45 to 121 s each on 16 vCPUs (AMD EPYC).", "rev-vdW-DF2 single point on a slab, with a search for lower electronic states, 3 runs (88 to 91 atoms): 23 to 302 s each on 16 vCPUs (AMD EPYC).", "r²SCAN+rVV10 single point on a slab, with a search for lower electronic states, 2 runs (88 to 91 atoms): 96 to 175 s each on 16 vCPUs (AMD EPYC).", "optB88-vdW single point on a slab, with a search for lower electronic states, 2 runs (88 to 91 atoms): 29 to 61 s each on 16 vCPUs (AMD EPYC).", "RPBE single point on a slab, with a search for lower electronic states, 2 runs (88 to 91 atoms): 28 to 41 s each on 16 vCPUs (AMD EPYC).", "rev-vdW-DF2 force constants of an adsorbate by finite differences in the DFT code (91 atoms): 516 s on 16 vCPUs (AMD EPYC)."]}